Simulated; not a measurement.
{"formula": "Sr2CaUAs4", "space_group": "P2/m", "property": "relaxed structure and formation energy", "method": {"name": "r²SCAN+rVV10", "program": "dft", "known_error": "On compounds of Pa to Cm in our tests, with or without rVV10, it missed over 50 measured formation enthalpies by 0.07 to 0.08 eV per atom and 147 volumes by 2.2% on average. Its competing phases and elements may have used any of our builds. Put on one zero, their energies agreed within 0.13 meV per atom in nine of ten, but about one magnetic run in fifty ended in another state."}, "notes": ["A learned potential took the relaxation's first steps, and DFT finished it. No distortion of lower symmetry was looked for, except any that an order of spins or orbitals brings, so the crystal may be unstable against one.", "The values with spin–orbit coupling rest on a further run, with no atom moved and the spins started along c. All the others leave it out. With Pa to Cm we haven't tested the coupling's effect on the formation energy against measurement, and it can differ much between functionals and between programs.", "The hull is built from a list of measured and predicted phases of these elements, in the same method. Most of those were relaxed by a learned potential and then loosely by DFT, which in a few left the potential's cell as it was.", "In our tests the cohesive energies of Th to Cm missed by up to 1 eV per atom.", "The states at the Fermi level are averaged over about 0.1 eV.", "A label such as Sr1 counts that element's sites, in the structure's order.", "Our list of phases has no other structure of this formula, so none was compared.", "A partly filled 5f shell has several states in r²SCAN, and a calculation can end in one that is up to 0.1 eV per atom above the lowest, with another gap and another ranking of the magnetic orders. In our tests, r²SCAN's volumes for metals with moments on uranium ran from 4% too small to 7% too large.", "The moments on uranium are the spins alone, without the orbital moment, which opposes the spin and is usually as large or larger. The real moments on uranium, and their order, may be quite different, and in many such metals they vanish.", "Uranium has no stable isotope, so this crystal is radioactive.", "r²SCAN+rVV10 can give a metal moments that are too large, or that the real one lacks, and can choose the wrong order."], "caution": "Some of these results are doubtful; see the notes after them.", "structure": {"cell": {"a": 7.292, "b": 4.318, "c": 7.428, "beta": 109.48}, "sites": [["Sr", "1a", 0, 0, 0], ["Sr", "1e", 0.5, 0.5, 0], ["Ca", "1f", 0, 0.5, 0.5], ["U", "1g", 0.5, 0, 0.5], ["As", "2m", 0.2646, 0, 0.7187], ["As", "2n", 0.2791, 0.5, 0.2868]], "relaxed_in": "r²SCAN+rVV10", "before_relaxation": {"source": "a calculated one from the Alexandria database", "space_group": "P2/m", "cell": {"a": 7.353, "b": 4.335, "c": 7.484, "beta": 109.28}, "sites": [["Sr", "1a", 0, 0, 0], ["Sr", "1e", 0.5, 0.5, 0], ["Ca", "1f", 0, 0.5, 0.5], ["U", "1g", 0.5, 0, 0.5], ["As", "2m", 0.2655, 0, 0.7182], ["As", "2n", 0.2813, 0.5, 0.289]]}}, "values": {"formation_energy_eV_per_atom": -1.218, "energy_above_hull_meV_per_atom": 91, "cohesive_energy_eV_per_atom": 4.26, "band_gap_eV": 0.0, "states_at_fermi_level_per_eV_per_atom": 0.24, "unenhanced_sommerfeld_coefficient_mJ_per_K2_per_mol_of_atoms": 0.57, "density_g_per_cm3": 5.67, "volume_Å3_per_atom": 27.57, "magnetic_order": "antiferromagnetic", "kind_of_order_is_decided_in_this_method": true, "net_moment_μB_per_formula_unit": 0.0, "formation_energy_with_spin_orbit_eV_per_atom": -1.242, "band_gap_with_spin_orbit_eV": 0.0, "states_at_fermi_level_with_spin_orbit_per_eV_per_atom": 0.26, "dimensions_of_bonding": 3, "is_polar": false, "nearest_neighbours_Å": {"U–As": 2.73, "Ca–As": 2.97, "Sr–As": 3.07}, "neighbours": {"Sr1": "6 As (4 at 3.23 and 2 at 3.28 Å) [SrAs₆ octahedron, angles 84 to 96°]", "Sr2": "6 As (2 at 3.07 and 4 at 3.10 Å) [SrAs₆ octahedron, angles 80 to 100°]", "Ca": "6 As (2 at 2.97 and 4 at 2.99 Å) [CaAs₆ octahedron, angles 82 to 98°]", "U": "6 As (2 at 2.73 and 4 at 2.84 Å) [UAs₆ octahedron, angles 81 to 99°]", "As1": "1 U at 2.73 Å, 2 Ca at 2.99 Å and 3 Sr (2 at 3.10 and 1 at 3.28 Å)", "As2": "2 U at 2.84 Å, 1 Ca at 2.97 Å and 3 Sr (1 at 3.07 and 2 at 3.23 Å)"}, "lowest_mixture_of_other_formulas": [{"formula": "Sr2UAs3", "space_group": "Fddd", "share_of_atoms": 0.562, "formation_energy_eV_per_atom": -1.309, "structure_is_from": "Alexandria"}, {"formula": "SrCaAs2", "space_group": "P6_3/mmc", "share_of_atoms": 0.25, "formation_energy_eV_per_atom": -1.303, "structure_is_from": "our own calculations"}, {"formula": "Ca2UAs3", "space_group": "Fddd", "share_of_atoms": 0.188, "formation_energy_eV_per_atom": -1.314, "structure_is_from": "Alexandria"}], "energy_above_that_mixture_meV_per_atom": 91}, "notes_on_the_results": {"notes": ["Through its 6 As, Sr1 shares edges with 6 Sr, 4 Ca and 2 U, and corners with 6 U. Through its 6 As, Sr2 shares edges with 6 Sr, 2 Ca and 4 U, and corners with 6 Ca. Through its 6 As, Ca shares edges with 6 Sr, 2 Ca and 4 U, and corners with 6 Sr. Through its 6 As, U shares edges with 6 Sr, 4 Ca and 2 U, and corners with 6 Sr.", "The formation energy is relative to fcc Sr (ferromagnetic in r²SCAN+rVV10, unlike the real metal; the moments lower that metal by about 8 meV per Sr atom), fcc Ca, α-U and grey As.", "It has no gap, as the valence and conduction bands overlap, by at least 0.53 eV. DFT can miss strong correlation in the 5f bands of uranium, so the real states at the Fermi level may be quite different.", "With spin–orbit coupling it has no gap, as the valence and conduction bands overlap by at least 0.31 eV. Without it there is none, as they overlap by at least 0.53 eV. The two overlaps come from different k-points, so a change in them needn't all be the coupling's.", "Spin–orbit coupling takes its largest spin moment from 0.79 to 0.42 μB."]}, "run_times": {"relaxation_and_ground_state": ["The learned potential PET-OMat, first guess at the structure, which DFT may not use (8 atoms): 7 s on 4 vCPUs (AMD EPYC).", "r²SCAN+rVV10 single point, 2 runs (8 atoms): 15 s (144 k-points, light settings) and 20 s (48 k-points, spin-polarised) on 4 vCPUs (Intel Xeon).", "r²SCAN+rVV10 single point, 19 runs (spin-polarised): from 5 s (8 atoms, 160 k-points, light settings) to 2.7 min (16 atoms, 6×6×6 k-mesh) on 16 vCPUs, summing to 8.3 min.", "r²SCAN+rVV10 relaxation, 2 runs (spin-polarised): 2.1 min (8 atoms, 168 k-points, 5 steps) and 3.1 min (16 atoms, 96 k-points, 4 steps) on 16 vCPUs (Intel Xeon).", "r²SCAN+rVV10 single point with band energies, 2 runs (16 atoms, 216 k-points, spin-polarised): 59 s (bands at 21 k-points) and 69 s (bands at 176 k-points) on 16 vCPUs (Intel Xeon).", "r²SCAN+rVV10 single point with density of states (16 atoms, 48 k-points, 384-point k-mesh for the density of states, spin-polarised): 67 s on 16 vCPUs (Intel Xeon).", "r²SCAN+rVV10+SOC single point with density of states (16 atoms, 48 k-points, 384-point k-mesh for the density of states): 2.7 min on 16 vCPUs (Intel Xeon).", "r²SCAN+rVV10+SOC single point with band energies (16 atoms, 48 k-points, bands at 13 k-points): 68 s on 16 vCPUs (AMD EPYC).", "Together these used 5.6 vCPU-hours."]}}